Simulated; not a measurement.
{"formula": "Tm2ZnS4", "space_group": "Pnma", "property": "relaxed structure and ground state", "method": {"name": "rev-vdW-DF2", "program": "VASP 6.6.1", "in_general": "The crystal is relaxed with density functional theory in VASP, a plane-wave PAW code, using rev-vdW-DF2, a nonlocal van der Waals functional, with spin. DFT starts from a learned potential's guess (PET-MAD or PET-OMat) where that lies near the starting structure, and from the starting structure too where the guess goes far. A few collinear magnetic orders are tried wherever a moment survives, and the relaxation keeps the starting symmetry unless such an order lowers it. All this is at 0 K, for perfectly ordered crystals, without zero-point energy, spin–orbit coupling or a Hubbard U. VASP gives the energies, forces and stresses, and our own optimiser moves the atoms and the cell, with the stress corrected for the finite cutoff.", "caveats": ["Tm's empty 4f level may really lie below the conduction band, and narrow the gap.", "Holding 4f in the core can leave false steps in formation energy against La and Lu, which keep it in the valence. We haven't measured them in rev-vdW-DF2. A frozen 4f shell overstates the lanthanides' contraction. In our r²SCAN tests against measured cells, insulators' volumes were typically 2% too large with Pr or Nd and 1 to 2% too small with Dy to Tm, against 0.5% too large with Y, La or Lu.", "Our PAW files hold the 4f electrons of Tm in the core, as those of a trivalent ion, so its 4f moments and levels are left out unless a method treats that shell by name."]}, "notes": ["Tm is calculated as trivalent, with its 4f electrons held in the core, so their moment and levels are left out."], "structure": {"cell": {"a": 13.28, "b": 7.732, "c": 6.262}, "sites": [["Tm", "4a", 0, 0, 0], ["Tm", "4c", 0.2347, 0.25, 0.4958], ["Zn", "4c", 0.408, 0.25, 0.9104], ["S", "4c", 0.0717, 0.25, 0.7453], ["S", "4c", 0.41, 0.25, 0.2753], ["S", "8d", 0.1689, 0.5104, 0.2413]], "relaxed_in": "rev-vdW-DF2", "starting_structure": "a measured one from the Crystallography Open Database", "before_relaxation": {"space_group": "Pnma", "cell": {"a": 13.308, "b": 7.769, "c": 6.285}, "sites": [["Tm", "4a", 0, 0, 0], ["Tm", "4c", 0.2335, 0.25, 0.4944], ["Zn", "4c", 0.4074, 0.25, 0.9141], ["S", "4c", 0.0703, 0.25, 0.745], ["S", "4c", 0.41, 0.25, 0.279], ["S", "8d", 0.1682, 0.5129, 0.2421]]}}, "values": {"volume_Å3_per_atom": 22.96, "density_g_per_cm3": 5.49, "formation_energy_eV_per_atom": -1.783, "band_gap_eV": 2.27, "least_direct_gap_eV": 2.27, "magnetic_order_without_4f_moments": "none"}, "measured": ["Measured at an unlisted temperature: a = 13.308 Å, b = 7.769 Å and c = 6.285 Å (Lemoine et al., Acta Crystallographica C, 1990; COD 9007748). The relaxed volume is 1.1% smaller. In the measured cell, the relaxed fractional coordinates put every atom within 0.03 Å of its measured place."], "notes_on_the_results": {"notes": ["Relaxed Tm₂ZnS₄: space group Pnma, 28 atoms in the primitive cell, 22.96 Å³ per atom, 5.49 g/cm³", "Neighbours: Tm1 has 6 S (2 at 2.67, 2 at 2.68 and 2 at 2.71 Å) [TmS₆ octahedron, angles 84 to 96°]. Tm2 has 6 S (1 at 2.67, 3 at 2.71 and 2 at 2.73 Å) [TmS₆ octahedron, angles 83 to 96°]. Zn has 4 S (1 at 2.29, 2 at 2.37 and 1 at 2.38 Å) [ZnS₄ tetrahedron, angles 102 to 117°]. S1 has 1 Zn at 2.38 Å and 3 Tm (1 at 2.67 and 2 at 2.68 Å). S2 has 1 Zn at 2.29 Å and 3 Tm (2 at 2.67 and 1 at 2.71 Å). S3 has 1 Zn at 2.37 Å and 3 Tm (2 at 2.71 and 1 at 2.73 Å). The shortest Tm–Zn distance is 3.44 Å and Tm–Tm 3.87 Å.", "Formation energy: −1.783 eV per atom, from hcp Tm (space group P6_3/mmc), hcp Zn (space group P6_3/mmc) and orthorhombic S₈ (space group Fddd).", "Holding 4f in the core can leave false steps in formation energy against La and Lu, which keep it in the valence. We haven't measured them in rev-vdW-DF2. A frozen 4f shell overstates the lanthanides' contraction. In our r²SCAN tests against measured cells, insulators' volumes were typically 2% too large with Pr or Nd and 1 to 2% too small with Dy to Tm, against 0.5% too large with Y, La or Lu. Tm's empty 4f level may really lie below the conduction band, and narrow the gap.", "Magnetism: no moments survive from a start with parallel spins. Tm's 4f moment is left out, since its 4f electrons are held in the core.", "Band gap (rev-vdW-DF2): 2.27 eV, direct, at Γ."]}, "run_times": {"this_calculation": ["The learned potential PET-OMat, first guess at the structure, which DFT may not use (28 atoms): 7 s on 4 vCPUs (Intel Xeon).", "VASP, rev-vdW-DF2 single point, 2 runs (28 atoms): 1.8 min (36 k-points) and 2.2 min (8 k-points, spin-polarised, light settings) on 32 vCPUs (AMD EPYC).", "The learned potential PET-OMat, finite-difference Hessian to precondition DFT's relaxation (28 atoms): 10 s on 4 vCPUs (Intel Xeon).", "VASP, rev-vdW-DF2 relaxation (28 atoms, 8 k-points, 3 steps): 3.1 min on 32 vCPUs (AMD EPYC).", "VASP, rev-vdW-DF2 single point with band energies (28 atoms, 18 k-points, bands at 40 k-points): 3.7 min on 32 vCPUs (AMD EPYC).", "Together these used 5.8 vCPU-hours."]}}